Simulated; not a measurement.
{"material": "amorphous SiO₂/largely crystalline HfO₂ with an oxide layer of Y", "family": "dipole layers between amorphous silica and largely crystalline hafnia", "design": {"dopant": "Y", "codopant": null, "share": 50}, "added_cations_1e14_per_cm2": {"Y": 7.26}, "method": "Learned potentials made this structure. NEP89 quenched the two films, and PET-MAD relaxed them, and then, with every mass set to 25 u, melted the middle of the stack at 5000 K, held it at 3200 K for 4.5 ps, cooled it to 1400 K in 9 ps and then to 100 K, and relaxed it. r²SCAN at 500 eV (PAW, Γ point, dipole correction) then relaxed it for up to 12 steps, towards 0.12 eV/Å. Atoms tagged 0 stayed where the potentials put them, and those tagged 2 moved as one body. The undoped stacks' and crystalline oxides' values were calculated beforehand in the DFT code, with the same PAW files. A threshold shift is the vacuum step of a blank, which is the same stack with a layer of HfO₂, less this stack's.", "check_against_measurements": "This method missed its check: for six elements, differences between mean shifts were 0.32 V off, where 0.25 was allowed and predicting no change gives 0.44. That supports a large change's direction, and not its size. The other quantities are unchecked. Measured with Y alone, in other stacks: −0.14 V for 0.1 nm of its oxide, and −0.22 V for 0.7 nm (Zheng et al., IEEE Transactions on Electron Devices, 2022).", "limits": "There is no silicon channel, gate metal or fixed charge, and the layer was put at the interface by hand. The potentials have no explicit long-range electrostatics. PET-MAD's energies favour large dipoles more than r²SCAN's do, so it probably exaggerates differences between layers. The slab's free faces can set its gap. The melt's height is fixed by an assumed volume for each oxide, which the added thickness mostly repeats.", "note": "This is one small glass. Its step scatters from glass to glass by 0.6 to 1.2 V, depending on the layer, so only the mean of many is a prediction. A state's shares are as the DFT code divides it among the atoms, and another division would give other shares.", "zero_of_the_shifts": "The blank only adds HfO₂ to HfO₂, which should shift nothing, yet its vacuum step lies 0.26 ± 0.05 V from that of the stack with no layer, for an unknown cause. So the zero of these shifts is unsure by about that much, and those from the blank were mostly more negative than the measured ones.", "threshold_shift_of_all_cells_V": {"mean": -0.468, "standard_error": 0.07, "cells": 128, "mean_from_the_stack_with_no_layer": -0.203}, "r2SCAN": {"vacuum_step_hafnia_less_silica_eV": -0.82, "slab_gap_eV": 4.313, "highest_filled_state_shares": {"O": 0.95, "Si": 0.0, "Hf": 0.04, "Y": 0.0}, "lowest_empty_state_shares": {"O": 0.58, "Si": 0.01, "Hf": 0.25, "Y": 0.15}, "threshold_shift_V": -0.807, "largest_force_left_eV_per_angstrom": 0.11, "dopants": {"Y": {"effective_coordination_number": 5.73, "oxygen_bond_angstrom": 2.27, "share_of_its_oxygens_on_Si": 0.44, "share_of_its_oxygens_on_Hf": 0.67}}, "Si_O_Si_bridges": 39, "oxygens_on_one_Si": 18, "O_O_bonds": 0}, "structure_from_the_learned_potentials": {"cell_angstrom": [10.5, 10.5, 29.0], "elements": "O O O Si O Si Si Si O O O O O O Si O Si Si O O O O O O Si O Si O O Si Si Si O Si O O O Si Si O O O O O O O O Si O O O Si O Si O O O O O O Si O Si O Si O Si O Si O Si O O O O O O O Hf O O O O O O Hf Hf Hf O Hf O Hf O O Hf O O O O O O O O O O Hf O O Hf O O O O Hf O Hf Hf O O O O Hf O Hf O O Hf O O O Hf Hf O O Hf Hf Hf Hf O Hf Hf O O Hf O Y Y O Y Y Y O Y Y O O Y O O O O O O O", "tags": "10100011111111100111100011000101010111110011101110101110000000100111000011211211212212221111122212121121122211221111222221211221111121222221222111111111111111111111", "positions_angstrom": [[6.612, 7.83, 11.053], [4.009, 0.845, 5.602], [2.225, 9.913, 13.603], [4.506, 9.771, 5.717], [3.148, 3.468, 6.069], [2.521, 4.906, 6.666], [3.341, 5.124, 9.646], [9.355, 2.932, 9.09], [6.898, 10.448, 11.738], [8.776, 3.925, 13.576], [9.692, 0.911, 12.778], [0.442, 5.965, 12.167], [4.604, 5.886, 10.378], [2.898, 0.915, 19.811], [5.25, 0.412, 11.85], [4.399, 2.02, 7.962], [7.486, 9.611, 5.908], [4.574, 2.519, 9.493], [4.302, 9.633, 12.002], [1.993, 0.037, 11.103], [10.362, 6.486, 14.807], [7.993, 0.663, 5.767], [10.472, 0.589, 6.151], [8.596, 8.468, 5.494], [7.211, 9.282, 10.584], [7.166, 5.556, 10.071], [9.773, 7.464, 6.05], [3.448, 8.718, 5.006], [9.188, 4.302, 8.179], [2.651, 9.481, 12.098], [3.411, 1.947, 6.664], [6.943, 3.993, 10.453], [0.634, 7.739, 5.16], [9.578, 0.048, 14.16], [2.069, 1.305, 7.322], [2.283, 7.918, 11.815], [2.013, 5.84, 10.154], [9.137, 7.558, 14.594], [4.194, 6.893, 15.491], [8.28, 3.069, 10.338], [2.666, 6.396, 5.958], [0.243, 10.16, 8.547], [8.65, 9.134, 9.835], [3.38, 3.519, 10.032], [0.204, 0.498, 15.267], [9.349, 5.873, 5.977], [6.045, 9.853, 9.587], [1.227, 6.897, 11.107], [0.312, 7.832, 10.131], [8.902, 1.745, 8.045], [4.768, 1.407, 10.663], [9.834, 4.478, 6.69], [5.906, 3.41, 9.376], [5.164, 1.983, 14.776], [0.228, 2.648, 9.826], [1.863, 9.152, 6.846], [10.144, 7.732, 7.626], [6.03, 9.548, 5.135], [9.42, 3.087, 5.885], [0.948, 4.583, 6.839], [9.185, 1.55, 6.445], [3.348, 5.159, 8.023], [5.991, 6.674, 10.055], [7.209, 9.273, 7.471], [2.166, 7.961, 5.731], [5.403, 1.258, 13.238], [10.07, 8.713, 9.004], [6.492, 3.804, 11.984], [1.078, 0.036, 7.207], [4.611, 9.432, 7.314], [5.838, 8.989, 8.269], [5.655, 7.423, 8.657], [8.125, 4.09, 19.448], [0.425, 4.3, 20.211], [1.657, 4.34, 23.942], [5.728, 0.8, 20.381], [0.77, 4.401, 15.733], [4.096, 0.831, 23.992], [9.74, 0.759, 18.673], [3.513, 6.504, 19.19], [1.692, 2.593, 21.985], [5.599, 2.599, 18.284], [1.656, 0.84, 23.938], [6.909, 7.834, 23.943], [8.06, 0.345, 14.657], [5.534, 4.334, 22.469], [0.285, 4.336, 22.467], [8.202, 6.083, 23.567], [8.171, 1.068, 19.806], [6.735, 2.632, 19.888], [0.288, 9.592, 18.549], [1.823, 5.936, 19.954], [4.983, 6.204, 14.317], [4.099, 4.333, 23.993], [5.533, 0.832, 22.47], [9.346, 0.836, 23.994], [2.81, 2.79, 17.842], [1.694, 9.584, 21.984], [2.59, 0.307, 16.454], [9.349, 4.335, 23.992], [0.192, 2.346, 17.998], [8.281, 8.066, 19.693], [9.665, 2.587, 22.177], [0.427, 0.893, 20.326], [2.737, 7.625, 15.128], [8.2, 9.582, 23.568], [9.67, 9.588, 22.179], [4.417, 2.582, 22.179], [7.043, 9.723, 19.839], [5.779, 4.421, 20.347], [6.944, 6.085, 21.983], [9.668, 6.085, 22.173], [0.632, 8.093, 16.616], [1.472, 6.27, 16.212], [5.772, 7.964, 20.27], [0.052, 4.679, 13.668], [8.199, 2.584, 23.569], [4.418, 9.582, 22.176], [6.945, 9.579, 21.986], [6.908, 4.337, 23.939], [1.658, 7.833, 23.936], [1.791, 9.645, 19.884], [1.694, 6.081, 21.98], [1.671, 9.478, 15.438], [8.009, 6.856, 13.736], [4.419, 6.082, 22.176], [0.282, 0.838, 22.469], [8.368, 9.936, 17.795], [0.917, 7.78, 20.342], [5.996, 6.142, 18.255], [9.419, 8.115, 17.88], [1.834, 2.596, 19.692], [9.35, 7.833, 23.989], [3.219, 9.116, 18.631], [0.285, 7.834, 22.464], [5.537, 7.832, 22.469], [2.949, 6.082, 23.565], [2.948, 2.584, 23.568], [4.098, 7.832, 23.993], [7.303, 6.045, 19.697], [2.95, 9.581, 23.567], [6.942, 2.583, 21.986], [6.905, 0.833, 23.939], [4.773, 7.844, 18.473], [1.0, 5.876, 18.092], [9.882, 4.396, 18.233], [4.189, 0.839, 17.98], [8.464, 8.04, 16.024], [4.374, 4.459, 18.387], [0.928, 1.769, 11.618], [6.717, 5.118, 13.749], [5.845, 9.664, 18.201], [1.803, 2.369, 15.752], [6.794, 9.643, 16.145], [9.853, 8.93, 13.983], [1.146, 3.073, 13.383], [7.7, 2.053, 13.057], [6.402, 3.046, 14.68], [3.738, 2.644, 14.944], [5.071, 7.995, 16.335], [5.416, 0.804, 15.874], [3.508, 5.776, 16.528], [2.97, 4.178, 20.062], [8.77, 6.227, 18.146]]}, "structure_after_r2SCAN": {"cell_angstrom": [10.5, 10.5, 29.0], "elements": "O O O Si O Si Si Si O O O O O O Si O Si Si O O O O O O Si O Si O O Si Si Si O Si O O O Si Si O O O O O O O O Si O O O Si O Si O O O O O O Si O Si O Si O Si O Si O Si O O O O O O O Hf O O O O O O Hf Hf Hf O Hf O Hf O O Hf O O O O O O O O O O Hf O O Hf O O O O Hf O Hf Hf O O O O Hf O Hf O O Hf O O O Hf Hf O O Hf Hf Hf Hf O Hf Hf O O Hf O Y Y O Y Y Y O Y Y O O Y O O O O O O O", "tags": "10100011111111100111100011000101010111110011101110101110000000100111000011211211212212221111122212121121122211221111222221211221111121222221222111111111111111111111", "positions_angstrom": [[6.664, 7.775, 11.061], [4.009, 0.845, 5.602], [2.305, 10.319, 13.352], [4.506, 9.771, 5.717], [3.148, 3.468, 6.069], [2.521, 4.906, 6.666], [3.44, 5.131, 9.642], [9.403, 2.928, 9.067], [7.094, 10.432, 11.701], [8.989, 4.257, 13.442], [9.99, 1.24, 12.584], [0.649, 6.255, 12.152], [4.746, 5.816, 10.357], [3.155, 1.426, 19.592], [5.522, 0.541, 11.835], [4.399, 2.02, 7.962], [7.486, 9.611, 5.908], [4.689, 2.555, 9.455], [4.512, 9.827, 12.07], [2.338, 0.259, 10.83], [10.584, 6.841, 14.697], [7.993, 0.663, 5.767], [10.472, 0.589, 6.151], [8.596, 8.468, 5.494], [7.278, 9.229, 10.586], [7.31, 5.619, 9.845], [9.773, 7.464, 6.05], [3.448, 8.718, 5.006], [9.188, 4.302, 8.179], [2.863, 9.738, 11.938], [3.411, 1.947, 6.664], [7.032, 4.09, 10.312], [0.634, 7.739, 5.16], [9.861, 0.39, 13.967], [2.069, 1.305, 7.322], [2.501, 8.167, 11.678], [2.186, 5.929, 10.191], [9.388, 7.926, 14.426], [4.482, 7.336, 15.24], [8.321, 3.076, 10.312], [2.666, 6.396, 5.958], [0.243, 10.16, 8.547], [8.692, 9.035, 9.814], [3.466, 3.517, 10.039], [0.463, 0.84, 15.102], [9.349, 5.873, 5.977], [6.088, 9.802, 9.61], [1.451, 7.095, 11.054], [0.488, 7.919, 10.058], [8.902, 1.745, 8.045], [5.05, 1.496, 10.616], [9.834, 4.478, 6.69], [5.98, 3.498, 9.247], [5.454, 2.344, 14.591], [0.301, 2.712, 9.762], [1.863, 9.152, 6.846], [10.144, 7.732, 7.626], [6.03, 9.548, 5.135], [9.42, 3.087, 5.885], [0.948, 4.583, 6.839], [9.185, 1.55, 6.445], [3.348, 5.159, 8.023], [6.081, 6.664, 10.005], [7.209, 9.273, 7.471], [2.166, 7.961, 5.731], [5.756, 1.503, 13.125], [10.108, 8.71, 8.987], [6.626, 4.061, 11.856], [1.078, 0.036, 7.207], [4.611, 9.432, 7.314], [5.838, 8.989, 8.269], [5.655, 7.423, 8.657], [8.407, 4.58, 19.183], [0.695, 4.798, 19.945], [1.923, 4.856, 23.675], [5.987, 1.303, 20.089], [1.066, 4.787, 15.566], [4.362, 1.347, 23.724], [10.02, 1.266, 18.41], [3.775, 6.992, 18.902], [1.958, 3.109, 21.718], [5.912, 3.111, 18.014], [1.922, 1.356, 23.671], [7.175, 8.35, 23.675], [8.353, 0.736, 14.463], [5.8, 4.85, 22.201], [0.551, 4.853, 22.199], [8.468, 6.599, 23.299], [8.445, 1.569, 19.548], [7.026, 3.142, 19.626], [0.623, 10.142, 18.237], [2.091, 6.43, 19.691], [5.265, 6.649, 14.06], [4.365, 4.849, 23.725], [5.799, 1.348, 22.202], [9.612, 1.352, 23.727], [3.125, 3.255, 17.605], [1.96, 10.101, 21.717], [2.918, 0.733, 16.249], [9.615, 4.851, 23.725], [0.492, 2.825, 17.72], [8.578, 8.585, 19.48], [9.931, 3.104, 21.909], [0.681, 1.4, 20.062], [3.027, 8.066, 14.874], [8.466, 10.099, 23.3], [9.936, 10.104, 21.911], [4.683, 3.099, 21.912], [7.34, 10.227, 19.588], [6.057, 4.927, 20.084], [7.21, 6.602, 21.716], [9.934, 6.601, 21.906], [0.963, 8.514, 16.414], [1.77, 6.69, 15.975], [6.059, 8.438, 20.021], [0.276, 4.967, 13.598], [8.465, 3.101, 23.302], [4.684, 10.098, 21.909], [7.211, 10.095, 21.718], [7.174, 4.853, 23.672], [1.924, 8.35, 23.669], [2.071, 10.156, 19.628], [1.961, 6.598, 21.713], [1.976, 9.903, 15.269], [8.257, 7.201, 13.592], [4.685, 6.599, 21.909], [0.549, 1.354, 22.202], [8.668, 10.404, 17.573], [1.157, 8.284, 20.038], [6.306, 6.631, 17.997], [9.748, 8.61, 17.691], [2.109, 3.102, 19.43], [9.616, 8.349, 23.722], [3.547, 9.622, 18.458], [0.552, 8.35, 22.197], [5.803, 8.348, 22.202], [3.216, 6.598, 23.297], [3.214, 3.1, 23.3], [4.364, 8.348, 23.726], [7.587, 6.544, 19.46], [3.216, 10.097, 23.299], [7.208, 3.099, 21.719], [7.172, 1.35, 23.672], [5.07, 8.313, 18.235], [1.297, 6.304, 17.834], [10.143, 4.869, 17.952], [4.526, 1.313, 17.819], [8.765, 8.471, 15.852], [4.658, 4.945, 18.141], [1.312, 2.003, 11.499], [6.949, 5.474, 13.546], [6.151, 10.115, 17.96], [2.107, 2.762, 15.566], [7.079, 10.056, 15.928], [10.081, 9.272, 13.754], [1.368, 3.375, 13.254], [7.992, 2.402, 12.862], [6.676, 3.415, 14.495], [4.004, 2.973, 14.642], [5.341, 8.444, 16.091], [5.704, 1.229, 15.742], [3.815, 6.202, 16.262], [3.241, 4.681, 19.808], [9.094, 6.73, 17.976]]}, "run_times": ["melt and quench of 2 cells with the learned potential PET-MAD, 64 runs (164 atoms): 2,638 to 8,267 s each on 4 vCPUs (AMD EPYC, Intel Xeon).", "r²SCAN relaxation, 128 runs (164 atoms): 107 to 719 s each on 16 vCPUs (AMD EPYC, Intel Xeon).", "HSE06 single point, 4 runs (164 atoms): 399 to 619 s each on 16 vCPUs (AMD EPYC, Intel Xeon)."]}